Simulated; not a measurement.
{"formula": "MgAl2S4", "space_group": "R-3m", "property": "point defect", "of": {"defect": "S vacancy", "site": ["S", "6c", 0, 0, 0.2957]}, "method": {"name": "r²SCAN+rVV10 supercell at one k-point, searched from several starting structures in PBEsol, corrected for its size, and set against HSE06's band edges", "program": "VASP 6.6.1, with our DFT code for the band edges and the permittivity, and pydefect 0.10.1 for the correction", "known_error": "Seven anion vacancies' levels were 0.6 eV from measured ones on average; formation energies were 0.5 eV off for Schottky and Frenkel pairs, nearly all in halides, and a like calculation of neutral oxygen vacancies was 0.8 eV off."}, "notes": ["Charges from +2 to 0 were calculated, in a supercell of 49 atoms whose images lie 9.8 Å apart. There, at one mean-value k-point, away from Γ, VASP relaxed nine defect structures with PBEsol, and then, with r²SCAN+rVV10, the best at each charge that the defect held. A relaxation stops, often at its first step in the second functional, once it is predicted to gain under 4 meV more in the first or 8 meV in the second, and that gain is counted. One that runs out of steps may have up to 50 meV left. The size correction (after Kumagai and Oba) uses a static permittivity of 5.8 to 8.6 by axis.", "The remaining notes are on the crystal's structure and ground state.", "The gap in r²SCAN+rVV10 is typically 20 to 30% too narrow, by our tests."], "caution": "Some of these results are doubtful; see the notes after them.", "structure": {"cell": {"a": 3.685, "c": 36.643}, "sites": [["Mg", "3a", 0, 0, 0], ["Al", "6c", 0, 0, 0.2369], ["S", "6c", 0, 0, 0.1224], ["S", "6c", 0, 0, 0.2957]], "relaxed_in": "r²SCAN+rVV10", "starting_structure": "a calculated one from the Materials Project"}, "values": {"host_band_gap_eV": 2.98, "stable_charges": [2, 0], "further_charges_may_be_stable": true, "transition_levels": [{"charges": "+2/0", "above_valence_band_eV": 1.34, "below_conduction_band_eV": 1.64}], "formation_energy_with_fermi_level_at_valence_band_top_eV": {"+2": -1.54, "+1": -0.19, "0": 1.14}, "formation_energy_with_fermi_level_in_mid_gap_eV": 1.14, "growth_for_these_energies": {"favours_the_defect": "most", "chemical_potentials_from_elements_at_0_K_eV": {"S": -2.1}, "in_equilibrium_with": ["the phases into which the crystal would decompose, in its place", "elemental Al", "solid Al₂S₃ from the Materials Project"]}, "opposite_growth": {"chemical_potentials_from_elements_at_0_K_eV": {"S": -0.01}, "in_equilibrium_with": ["the phases into which the crystal would decompose, in its place", "solid MgS from the Materials Project", "solid MgS₂ (structure by analogy)"], "adds_to_formation_energy_eV": 2.08}, "capture_of_a_carrier": {"charge_before": 2, "captures": "electron", "zero_phonon_line_eV": 1.62, "relaxation_energy_eV": 1.33, "mean_phonon_energy_meV": null, "huang_rhys_factor": null, "classical_barrier_to_nonradiative_capture_eV": null, "emission_peak_if_radiative_eV": null, "emission_width_at_300_K_eV": null}}, "ground_state": {"method": "r²SCAN+rVV10", "program": "our DFT code", "energy_above_hull_meV_per_atom": 38, "magnetic_order": "none"}, "notes_on_the_results": {"notes": ["Aligned by the mean electrostatic potential, HSE06's valence-band top lies 0.43 eV below r²SCAN+rVV10's, and its conduction-band bottom 0.10 eV above r²SCAN+rVV10's, whose gap is 2.45 eV with the supercell's settings. Unless it is said below, a deep level stays put while those edges move, so its depth changes by that edge's shift.", "The level (+2/0) takes more than one electron at once, but there the charge +1 lies 0.02 eV higher, so near that a negative U isn't shown.", "At a charge of +2, one Al atom nearby moves 1.6 Å away from the site, and then has 4 S at 2.26 to 2.52 Å. At a charge of 0, its nearest Al (at first 2.16 Å away) moves about 0.75 Å inwards, and its 3 nearest Mg (at first 2.54 Å away) move about 0.05 Å outwards.", "These energies put the crystal 10 meV per atom above its competing phases of other formulas, which is within the functional's error, so it is taken as level with them, which narrows the chemical potentials' range or fixes them.", "At a charge of +2 the defect can capture an electron from the conduction-band bottom, which frees 1.62 eV. The atoms then rearrange, by 9.0 amu^½ Å in mass-weighted distance, and give 1.33 eV to phonons, so the emission peaks at 0.30 eV. Of that relaxation, 0.06 eV is the correction for the cell's size, mostly for the ions' polarisation beyond it. The motion and its forces are only those within the cell. An atom moves by 1.5 Å or more, so that distance is too long if a like site lies nearer. By the forces that set off that motion, the phonons' mean energy is 13 meV, and so the Huang–Rhys factor is 101. That makes the band 0.31 eV wide at half its height in the cold, and 0.62 eV at 300 K. The two states' parabolas cross 0.02 eV up, which is the classical barrier to capture without light. Any error in HSE06's gap passes into these energies. This capture is at the level (+2/+1), 1.36 eV above the valence-band top and 1.62 eV below the conduction-band bottom. That isn't among the levels above, since the state at a charge of +1 misses being stable by 0.02 eV where it comes nearest. In that state, with one unpaired electron and 52% of the atoms' spin on one Al, its nearest Al (at first 2.16 Å away) moves about 0.15 Å inwards, and its 3 nearest Mg (at first 2.54 Å away) move about 0.25 Å outwards. One pair of parabolas doesn't describe so long a move, so the phonons' energy, the Huang–Rhys factor and the barrier can't be trusted. By these energies so much of what the capture frees goes to phonons that it would hardly give light, so its peak and width are only for information. In our tests in GaN, this method's emission peaks were 0.15 to 0.9 eV too low.", "It didn't settle on every site, so a lower one may have been missed. No run was made at a negative charge, since the search stops where PBEsol shows no level of the defect's own for more electrons, so such a state isn't ruled out.", "With the Fermi level less than 0.77 eV above the valence-band top its energy is below zero, so it would form until it had pushed the Fermi level back.", "Only the nearest neighbours are listed, so longer bonds may be left out. HSE06 often makes so wide a gap too narrow, by a few tenths of an eV or, in the widest, by over 2 eV, so levels may lie further from one edge or both than is given, and one just inside the true gap may be missed. The edges' error also passes into the formation energies of charged states, and of those with a shallow or localised carrier.", "The remaining notes are on the crystal's structure and ground state.", "The crystal lies 38 meV per atom above another structure of this formula, a measured one (COD 1536643) in space group Pnma."]}, "run_times": {"this_property": ["Our DFT code, r²SCAN single point, 2 runs (7 atoms): 4 s (100 k-points) and 5 s (256 k-points) on 4 vCPUs (AMD EPYC).", "Our DFT code, r²SCAN single point with band energies, 2 runs (7 atoms, 100 k-points): 4 s (bands at 19 k-points) and 5 s (bands at 59 k-points) on 4 vCPUs (AMD EPYC).", "Our DFT code, HSE06 single point with band energies (7 atoms, 100 k-points, bands at 2 k-points): 28 s on 16 vCPUs (AMD EPYC).", "Our DFT code, r²SCAN single point with band energies (7 atoms, 128 k-points, bands at 4 k-points): 8 s on 4 vCPUs (AMD EPYC).", "Our DFT code, r²SCAN DFPT Γ-point phonons, permittivity and Born charges with their ground state (7 atoms, 121 k-points, further k-points of its own for the field's response): 15 s on 16 vCPUs (AMD EPYC).", "pydefect, finite-size charge corrections, 9 runs: 2 s each on 4 vCPUs, summing to 18 s.", "Its runs, timed or not, include those on the perfect crystal, and any on an element, but not those behind its hull of competing phases."]}}